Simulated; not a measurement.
{"subject": "Segregation of N as an interstitial to the coincidence interface of B20 CoSi(001) with two sheets of graphene", "series": ["Guests as interstitials at the coincidence interface of B20 CoSi(001) with two sheets of graphene, in which the guest changes", "N as an interstitial at the interfaces of CoSi (B20), in which the other material or the faces that meet changes"], "method": "Plane-wave PAW r²SCAN+rVV10, at a cutoff of 510 eV, with no spin–orbit coupling, zero-point energy or entropy. The periodic cell has 156 sites and one guest for every 0.77 nm² of the interface, 8.7 Å from its images. Its size is fixed, and its second interface, whose atoms are held, is 14.8 Å away across the CoSi. The learned potential PET-MAD proposed forms at the interface from 66 starts. r²SCAN+rVV10 relaxed 6 of those forms, mostly the likeliest to be lowest. The perfect crystal, in a cell of 128 sites, was searched likewise. Throughout, the perfect crystal included, the guest is an added atom. It may prefer another sort of site, which isn't compared here. A guest beside a vacancy wasn't tried, and a large one may lie lower there. Nor was it tried on the sites of the C or inside that, where it may lie lower. Relaxations ran to 0.015 eV/Å, looser than the program's default, on 5 k-points with a Gaussian smearing of 0.25 eV. Each energy is a single point on 34 k-points, at a smearing of 0.15 eV, with a search for lower electronic states, extrapolated to no smearing. In those the program solves a few k-points and interpolates to the rest, which isn't its default, and the search's trials take a coarser mesh. The other cells' meshes are about as dense. The other methods are such single points on r²SCAN+rVV10's lowest structures, scaled to their own volume of CoSi: rev-vdW-DF2 (480 eV, lengths × 1.0103) and RPBE+D4 (480 eV, lengths × 0.9977). Neighbours are an element's atoms up to 1.25 times as far as its nearest. A segregation energy is a form's energy less that of the guest's lowest form in the perfect crystal, so a negative one means that the interface binds it. Whether the guest would dissolve or precipitate isn't tested.", "known_errors": "In our tests on 6 cases at interfaces, twice the area moved the lowest segregation energy by 0.04 eV on average (8% of the mean size, and at most 0.11 eV), and the change in the work of separation by 0.07 eV on average (8% of the mean size, and at most 0.18 eV). Harder searches on other potentials found a form over 0.05 eV lower, in the bulk or at the interface, in none of 20 random cases, and on the faces in 4 of 20. None of those tests had a compound wire or SiO2. An added guest in a conducting compound has many forms. ", "lab_check": "Too few measurements could be compared to pass or fail our segregation energies at interfaces. Against the only one, a loosely measured enthalpy at Al's interface with Al₂O₃, r²SCAN bound the guest too weakly, by 57% of the measured size.", "clean_interface": {"method": "r²SCAN+rVV10", "surface_cells_of_wire_and_partner": [4, 15], "angle_between_their_shortest_lattice_vectors_deg": 15.0, "wire_strain_percent": 0, "partner_principal_strains_percent": [0.8, -3.0], "wire_thickness_A": 14.8, "partner_thickness_A": 6.5, "wire_atoms_in_a_full_layer": 16, "wire_atoms_added_at_the_interface": 0, "wires_outer_layers": [{"atoms": 16, "spacing_from_the_partners_first_layer_A": 3.54}], "pairs_across_the_interface": {"Co-C": {"shortest_A": 3.15}, "Si-C": {"shortest_A": 3.19}}, "work_of_separation_J_m2": 0.43, "work_of_parting_one_layer_within_the_wire_J_m2": 3.85, "doubts": ["Some of these results are doubtful; see the notes after them."], "found_by": "learned potentials' searches over translations and the number of the wire's formula units, with the lowest forms relaxed in r²SCAN+rVV10. The orientation and termination were chosen, and the interface was kept sharp.", "notes_on_the_results": {"doubts": ["It has an electronic state 0.74 eV a cell below the one in which it was relaxed."]}}, "doubts": ["Some of these results are doubtful; see the notes after them."], "in_the_perfect_crystal": [{"form": "interstitial", "r²SCAN+rVV10": {"nearest_site_of_the_clean_cell_A": 1.31, "guest_to_neighbours_A": {"Si": [1.69, 1.7], "Co": [1.8, 1.97, 2.06]}, "guest_Voronoi_volume_A3": 7.5, "largest_move_of_the_host_A": 0.4, "guest_Bader_charge_e": -2.02, "guest_Hirshfeld_moment_muB": 0.01}, "rev-vdW-DF2": {"guest_Hirshfeld_moment_muB": 0.0}, "RPBE+D4": {"guest_Hirshfeld_moment_muB": 0.0}}], "at_the_interface": [{"form": "interstitial, 1.1 Å from the plane", "such_places_per_nm2": 1.31, "r²SCAN+rVV10": {"nearest_site_of_the_clean_cell_A": 1.46, "guest_to_neighbours_A": {"Si": [1.71, 1.76], "Co": [2.07, 2.18]}, "guest_Voronoi_volume_A3": 12.0, "largest_move_of_the_host_A": 0.28, "guest_Bader_charge_e": -2.05, "guest_Hirshfeld_moment_muB": 0.01, "segregation_energy_eV": -3.04}, "rev-vdW-DF2": {"guest_Hirshfeld_moment_muB": 0.03}, "RPBE+D4": {"guest_Hirshfeld_moment_muB": 0.04}}, {"form": "interstitial, 1.1 Å from the plane", "such_places_per_nm2": 1.31, "r²SCAN+rVV10": {"nearest_site_of_the_clean_cell_A": 1.44, "guest_to_neighbours_A": {"Si": [1.71, 1.76], "Co": [2.07, 2.19]}, "guest_Voronoi_volume_A3": 12.3, "largest_move_of_the_host_A": 0.31, "guest_Bader_charge_e": -2.04, "guest_Hirshfeld_moment_muB": 0.01, "segregation_energy_eV": -3.03}}, {"form": "interstitial, 1.1 Å from the plane", "such_places_per_nm2": 1.31, "r²SCAN+rVV10": {"nearest_site_of_the_clean_cell_A": 1.45, "guest_to_neighbours_A": {"Si": [1.71, 1.76], "Co": [2.07, 2.19]}, "guest_Voronoi_volume_A3": 12.2, "largest_move_of_the_host_A": 0.3, "guest_Bader_charge_e": -2.05, "guest_Hirshfeld_moment_muB": 0.0, "segregation_energy_eV": -3.01}}, {"form": "interstitial, 1.1 Å from the plane", "such_places_per_nm2": 1.31, "r²SCAN+rVV10": {"nearest_site_of_the_clean_cell_A": 1.44, "guest_to_neighbours_A": {"Si": [1.71, 1.76], "Co": [2.07, 2.18]}, "guest_Voronoi_volume_A3": 12.3, "largest_move_of_the_host_A": 0.3, "guest_Bader_charge_e": -2.04, "guest_Hirshfeld_moment_muB": 0.0, "segregation_energy_eV": -3.01}}, {"form": "interstitial, 0.8 Å from the plane", "such_places_per_nm2": 1.31, "r²SCAN+rVV10": {"nearest_site_of_the_clean_cell_A": 1.66, "guest_to_neighbours_A": {"Si": [1.73, 1.79], "Co": [1.86]}, "guest_Voronoi_volume_A3": 12.3, "largest_move_of_the_host_A": 0.26, "guest_Bader_charge_e": -1.93, "guest_Hirshfeld_moment_muB": 0.03, "segregation_energy_eV": -2.4}}, {"form": "interstitial, 0.8 Å from the plane", "such_places_per_nm2": 1.31, "r²SCAN+rVV10": {"nearest_site_of_the_clean_cell_A": 1.69, "guest_to_neighbours_A": {"Si": [1.74, 1.79], "Co": [1.85]}, "guest_Voronoi_volume_A3": 12.4, "largest_move_of_the_host_A": 0.22, "guest_Bader_charge_e": -1.93, "guest_Hirshfeld_moment_muB": 0.03, "segregation_energy_eV": -2.4}}], "lowest_form": {"segregation_energy_eV": {"r²SCAN+rVV10": -3.04, "rev-vdW-DF2": -2.52, "RPBE+D4": -2.93}, "agreement": "The methods agree on the sign. In r²SCAN+rVV10, rev-vdW-DF2 and RPBE+D4 the interface binds the guest. They span 0.52 eV, or 17% of the largest."}, "cohesion": {"method": "The cell is parted between its two materials by 13 Å of vacuum, with a dipole correction, and relaxed. The change in the work of separation is the guest's energy on the faces less that in its lowest form at the interface (Rice and Wang's measure), so a positive one strengthens it and a negative one embrittles it. This is ideal brittle parting, with no plasticity, and it matters only as far as the guest gathers there. r²SCAN+rVV10 relaxed 5 of the potential's forms on the faces. The two materials stay joined at the cell's second interface.", "lab_check": "This sort missed its lab check, of the sign of a guest's effect on adhesion. With the guest in the lowest form that counted on either face, r²SCAN (in some cases r²SCAN+rVV10) had the right sign in 12 of 13 cases where it lowers a measured adhesion, and in 6 of 11 where it raises one (3 of 11 before we found values on oxides' faces unsound, and stopped counting them). With the guest kept on the wire's face those were 9 of 13 and 9 of 11. Most of the measurements are loose, and a bare face can be far more reactive than a real one.", "doubts": ["Some of these results are doubtful; see the notes after them."], "with_the_guest_on_the_face_of_the_wire": {"form": "added, 0.6 Å beyond the outermost plane of the face of CoSi", "r²SCAN+rVV10": {"guest_to_neighbours_A": {"Si": [1.71, 1.76], "Co": [2.05, 2.31]}, "largest_move_of_the_host_A": 0.27, "guest_Bader_charge_e": -2.04, "guest_Hirshfeld_moment_muB": 0.01, "change_in_work_function_eV": 0.16, "segregation_energy_eV": -3.15}, "rev-vdW-DF2": {"guest_Hirshfeld_moment_muB": 0.05}, "RPBE+D4": {"guest_Hirshfeld_moment_muB": 0.01}, "change_in_work_of_separation_eV_per_guest": {"r²SCAN+rVV10": -0.12, "rev-vdW-DF2": -0.04, "RPBE+D4": -0.06}, "at_this_coverage": {"r²SCAN+rVV10": {"J_m2": -0.03, "percent_of_the_clean_work": -5.8}}, "agreement": "In r²SCAN+rVV10 and RPBE+D4 it lowers the work of separation of the interface. In rev-vdW-DF2 the value is within 0.05 eV of zero. They span 0.08 eV, or 67% of the largest."}, "with_the_guest_on_the_face_of_the_other_material": {"form": "added, 1.7 Å beyond the outermost plane of the face of C", "r²SCAN+rVV10": {"guest_to_neighbours_A": {"C": [1.46, 1.46]}, "largest_move_of_the_host_A": 0.47, "guest_Bader_charge_e": -0.56, "guest_Hirshfeld_moment_muB": 0.7, "change_in_work_function_eV": 0.69, "segregation_energy_eV": 1.59}, "rev-vdW-DF2": {"guest_Hirshfeld_moment_muB": 0.52}, "RPBE+D4": {"guest_Hirshfeld_moment_muB": 0.53}, "change_in_work_of_separation_eV_per_guest": {"r²SCAN+rVV10": 4.63, "rev-vdW-DF2": 4.32, "RPBE+D4": 4.38}, "at_this_coverage": {"r²SCAN+rVV10": {"J_m2": 0.97, "percent_of_the_clean_work": 225.4}}, "agreement": "The methods agree on the sign. In r²SCAN+rVV10, rev-vdW-DF2 and RPBE+D4 it raises the work of this parting, which isn't the easiest. They span 0.31 eV, or 7% of the largest."}, "notes_on_the_results": {"doubts": ["In r²SCAN+rVV10 and RPBE+D4, on the faces, the cell without the guest is magnetic, which may be an artefact."]}}, "structure": {"about": "The lowest form at the interface, relaxed in r²SCAN+rVV10, in Å, from the guest outwards. The interface is normal to z.", "cell": [[8.749, 0.0, 0.0], [0.0, 8.749, 0.0], [1.906, 1.47, 21.306]], "atoms": "N 0.00 0.00 0.00; Si 1.02 1.29 -0.46; Si -0.62 -1.16 -1.17; Co 1.67 -1.10 -0.53; Co -1.39 1.04 -1.31; C -0.93 -0.97 2.74; C 1.01 0.96 2.74; Co -2.81 -1.13 -0.53; C -1.33 0.38 2.75; C -0.35 1.36 2.74; C 0.42 -1.37 2.74; C 1.40 -0.39 2.73; Si 1.65 -0.20 -2.64; Co 0.79 2.03 -2.62; Si 0.84 -3.28 -0.51; Co 3.03 1.12 -1.35; Co -0.49 -0.18 -3.48; Si -0.50 3.33 -1.06; Co 0.77 -2.35 -2.63; Si -3.55 1.07 -0.51; Co -1.37 -3.28 -1.33; Co 1.70 3.36 -0.50; Si -2.74 -0.24 -2.63; C -1.91 -1.95 2.71; C 1.99 1.94 2.71; C -2.68 0.77 2.74; C -0.74 2.71 2.71; C 2.76 -0.79 2.70; C 0.82 -2.73 2.73; Si 3.81 -1.04 -1.16; Si -1.35 1.98 -3.43; Co -2.69 3.25 -0.54; Si -1.37 -2.42 -3.46; C -3.26 -1.56 2.69; C -1.51 -3.31 2.71; C 1.59 3.29 2.69; C -3.66 -0.20 2.71; C 3.34 1.54 2.71; C 0.23 3.69 2.70; C -0.16 -3.71 2.71; C 3.74 0.19 2.71; C -2.10 3.11 2.70; C -3.08 2.13 2.72; Co 3.00 -3.26 -1.35; C 3.15 -2.14 2.70; C 2.17 -3.12 2.71; Co -3.58 2.00 -2.62; Si -3.54 -3.33 -0.54; Si 3.03 1.99 -3.46; Si 0.83 1.15 -4.82; Co -3.61 -2.38 -2.64; Si 3.01 -2.39 -3.46; Co 1.69 -1.07 -4.78; Si 1.65 4.17 -2.64; Si 3.87 3.34 -1.11; Co 3.89 -0.16 -3.51; Co -2.68 -1.08 -4.78; Si -2.72 4.15 -2.63; C 2.57 4.27 2.69; C 4.32 2.52 2.71; Si -0.54 -1.03 -5.63; Co -0.48 -4.55 -3.49; C -2.49 4.46 2.70; C 4.51 -2.54 2.69; Si 0.83 -3.22 -4.83; Co -1.40 1.11 -5.68; C 0.09 0.03 5.97; Co 1.70 3.30 -4.78; Si -3.54 1.15 -4.83; C -3.85 -3.89 2.70; C -0.89 -0.95 6.00; C 3.92 3.88 2.70; C -0.31 1.38 5.98; C 1.45 -0.36 5.97; Co -2.67 3.29 -4.78; C -2.24 -0.55 6.01; C -0.49 -2.30 6.01; C -1.66 1.78 6.00; C 0.67 2.36 5.99; C 2.42 0.61 5.99; C 1.84 -1.72 5.98; Co 2.96 1.11 -5.69; Si -0.54 3.34 -5.63; C -2.64 0.80 6.01; C 2.03 1.97 6.00; C 0.86 -2.70 6.00; Co -1.41 -3.27 -5.69; Si -3.55 -3.23 -4.84; Si 3.83 -1.03 -5.64; Co 3.89 -4.54 -3.50; C -3.22 -1.53 6.02; C -1.47 -3.28 6.03; C 0.28 3.72 5.99; C -2.05 3.14 5.99; C 3.78 0.22 5.99; C 3.20 -2.11 5.99; Co 2.96 -3.27 -5.69; Si 1.65 -0.21 -7.01; C -2.82 -2.88 6.04; Co 0.78 2.02 -6.96; C 3.01 2.95 5.99; C -1.08 4.11 6.00; Co 0.78 -2.35 -6.96; C 4.17 -1.13 6.00; Si -2.72 -0.21 -7.01; Si 3.84 3.34 -5.64; C 1.26 4.70 6.00; C -3.41 3.53 5.98; C 4.76 1.20 6.01; C 3.59 -3.47 5.99; C 2.61 4.30 5.98; C 4.36 2.55 5.99; Co -0.49 -0.17 -7.87; C -3.80 -3.86 6.00; Co -3.59 2.02 -6.96; Si -1.36 1.98 -7.82; Co -3.60 -2.35 -6.96; Si -1.36 -2.40 -7.82; Si 1.65 -4.59 -7.01; Si 3.02 1.98 -7.82; Si 3.01 -2.40 -7.82; Si -2.72 -4.59 -7.01; Co -0.49 -4.54 -7.87; Si 0.57 -0.82 9.19; Co -4.87 -0.17 -7.87; Si 0.83 1.15 -9.21; Co 1.71 -1.08 -9.15; Co 1.39 1.36 9.20; Co -2.67 -1.08 -9.15; Co -2.99 1.33 9.18; Co 1.38 -3.02 9.19; Si 0.83 -3.23 -9.20; Si 0.57 3.55 9.19; Co 1.71 3.30 -9.15; Si -0.81 1.28 9.78; Si -3.55 1.15 -9.20; Si -0.53 -1.02 -10.01; Co -2.67 3.30 -9.15; Co -2.99 -3.03 9.18; Co -1.65 -0.87 10.00; Co -1.41 1.13 -10.02; Si -0.81 -3.09 9.77; Co -4.87 -4.54 -7.87; Si -3.55 -3.23 -9.20; Co 2.73 -0.87 10.00; Si 4.94 -0.84 9.19; Si 3.57 1.28 9.78; Co 2.96 1.12 -10.02; Si -0.53 3.36 -10.02; Co -1.41 -3.25 -10.02; Co -1.65 3.50 10.00; Si 3.56 -3.09 9.76; Co 2.73 3.51 10.00; Co 2.96 -3.26 -10.02; Si 4.94 3.53 9.19; Si -4.91 -1.02 -10.02; Si -4.91 3.35 -10.02"}, "notes_on_the_results": {"doubts": ["r²SCAN gives CoSi moments here that are probably that functional's error, and which have moved its values at such interfaces by up to about 30%. So the other methods are the better guide.", "In r²SCAN+rVV10, at the interface, the final single point has forces of up to 0.36 eV/Å, so the form may lie somewhat lower.", "In r²SCAN+rVV10, at the interface, the cell without the guest is magnetic, which may be an artefact."]}, "run_times": ["r²SCAN+rVV10 stresses of the perfect crystal, for its lattice, in the DFT code (8 atoms): 21 s on 16 vCPUs (AMD EPYC).", "relaxations with the learned potential PET-MAD, which propose the guest's sites, 4 runs (128 to 156 atoms): 195 to 496 s each on 16 vCPUs (AMD EPYC, Intel Xeon).", "r²SCAN+rVV10 relaxation, 10 runs (128 to 157 atoms): 109 to 1,502 s each on 8 vCPUs (AMD EPYC, Intel Xeon).", "r²SCAN+rVV10 single point, with a search for lower electronic states, in the DFT code, 3 runs (128 to 156 atoms): 34 to 123 s each on one H200.", "r²SCAN+rVV10 single point, with a search for lower electronic states, in the DFT code, 7 runs (129 to 157 atoms): 656 to 1,839 s each on 16 vCPUs (AMD EPYC, AMD EPYC 9755, Intel Xeon).", "rev-vdW-DF2 stresses of the perfect crystal, for its lattice, in the DFT code (8 atoms): 12 s on 16 vCPUs (AMD EPYC).", "rev-vdW-DF2 single point, with a search for lower electronic states, in the DFT code, 2 runs (129 to 156 atoms): 297 to 607 s each on 16 vCPUs (Intel Xeon).", "rev-vdW-DF2 single point, with a search for lower electronic states, in the DFT code, 5 runs (128 to 157 atoms): 24 to 73 s each on one H100.", "RPBE+D4 stresses of the perfect crystal, for its lattice, in the DFT code (8 atoms): 8 s on 16 vCPUs (AMD EPYC).", "RPBE+D4 single point, with a search for lower electronic states, in the DFT code, 2 runs (129 to 156 atoms): 416 to 442 s each on 16 vCPUs (AMD EPYC 9755, Intel Xeon).", "RPBE+D4 single point, with a search for lower electronic states, in the DFT code, 5 runs (128 to 157 atoms): 23 to 62 s each on one H100.", "r²SCAN+rVV10 relaxation (156 atoms): 47 s on one H200.", "r²SCAN+rVV10 relaxation, 8 runs (156 to 157 atoms): 22 to 51 s each on one H100.", "r²SCAN+rVV10 single point, with a search for lower electronic states, in the DFT code, 2 runs (157 atoms): 51 to 74 s each on one H100."]}